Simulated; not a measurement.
{"film": "amorphous Nb₂O₅", "guest": "Mn", "method": "Plane-wave PAW DFT in our DFT code, at Γ, in fixed periodic cells with one added atom of the guest. Many starts were proposed by a learned potential, and r²SCAN found every structure here, with a cutoff of 330 eV, coarse grids and a held total spin. Energies are single points at those structures, with a free spin and the program's search for lower electronic states, in r²SCAN, r²SCAN+rVV10 and PBEsol at 570 eV, and in HSE06 and DD-PBE0 at 510 eV. (The cutoffs are smooth, and the program's warnings quote their upper ends, 10% higher.) Another method may prefer another site, spin or path than r²SCAN's. DD-PBE0 is PBE0 with 1/ε∞ of exact exchange, here 0.21. A full shell with a wide gap was tested for a magnetic state only in r²SCAN. There is no spin–orbit coupling, and no thermal or zero-point term. A cell's highest filled and lowest empty Kohn–Sham levels are given where they lie at the guest, shifted for its images, which can put them outside the gap.", "cells": "The film is modelled by 6 periodic cells, with no surface, which were chosen from 8 for a low energy and a wide gap. First the learned potential PET-MAD-S 1.6 quenched them from the melt at a median rate of about 60 K/ps, with springs to keep hot anions from pairing. r²SCAN, in an earlier build of our DFT code, then aged each by keeping whichever of over 100 local disturbances lowered it, and r²SCAN+rVV10 relaxed it to zero stress. This record uses 2 of them.", "check_against_measurements": "We found no measured energy of solution or charge level to check these against. Ten ions' bonds in silica, two silicate glasses and As₂Se₃ were a mean of 3.7% from those in X-ray absorption, and mostly too long, which missed our mark of 3%. The measured ions have compensating charges nearby, which these lack, and six are in a glass of another composition.", "known_errors": "Cells scatter by a median 0.14 eV, and in 10 trials another seed's first search moved the stablest energy by a mean of 0.15 eV (each about 6% of a typical one), and at worst by 0.65 eV. In cells four times as large, 9 energies at charge +1 moved by a mean of 0.02 eV (about 1%), 16 at +2 by 0.10 eV (2%), and 10 at higher charges by 0.25 eV (5%), and at worst by 0.53 eV. About a tenth of charged sites have a potential that is centred away from the guest, and can be further off. VASP's r²SCAN, at the same structures, differed from 21 energies of solution by a mean of 0.04 eV (1.5%). A search twice as hard found a site over 0.1 eV lower for 16 of 81 charges, and ended that much higher for 3. Real films have rarer and deeper sites, and other defects, than a few small cells do, and their density may differ.", "film_alone": {"atoms_in_a_cell": {"Nb": 30, "O": 75}, "density_g_per_cm3": 4.68, "r²SCAN_permittivity_at_Γ_as_a_median_of_three_cells": {"static": 28.26, "optical": 4.8}, "gap_at_Γ_eV": {"r²SCAN": 3.12, "r²SCAN+rVV10": 3.12, "PBEsol": 2.72, "HSE06": 4.12, "DD-PBE0": 4.53}}, "definitions": "An energy of solution is that of moving one atom from its own crystal (Mn started in its antiferromagnetic tetragonal (γ) form, which in r²SCAN and r²SCAN+rVV10 slides to bcc, relaxed in each semilocal method on a dense mesh), or from the vacuum, to the lowest site found in a cell. Any electrons go to or from the middle of that method's gap. A real contact sets another Fermi level, and each eV higher adds the charge × 1 eV, so a negative energy needn't mean that the metal dissolves. A charge is the whole cell's, and needn't be the guest's oxidation state. Its images are corrected by Kumagai and Oba's scheme. Charges from 0 to +4 were tried. A learned potential relaxed over 100 starts in a cell, in its voids and its bonds, and at each charge r²SCAN relaxed the lowest few and some others. In cell 1 r²SCAN also started from low sites found there for Ru, Au and Rh. In cell 2 r²SCAN also started from low sites found there for W, Fe and Mo. The guest replaces no atom, so a slow reaction with the film could end lower. A charge has values only if r²SCAN leaves no loose electron, hole or spin in the film in at least half of the cells, though the film's own bonds may take up or give a pair of electrons. A level under 0 or over the gap lies in a band. Two of the film's atoms count as bonded up to 0.33 Å over their covalent radii's sum, unless both are Si, Ge, B or P and they share two or more N, O or C neighbours. A bond is listed as broken or made only if their distance also changes by over 0.5 Å, and a metal's contacts with metals, Si or Ge aren't listed.", "stablest_charge_at_mid-gap": {"r²SCAN": "+3", "r²SCAN+rVV10": "+3", "PBEsol": "+4", "HSE06": "+3", "DD-PBE0": "+3"}, "its_mean_energy_of_solution_eV": {"from_its_crystal": {"r²SCAN": -3.81, "r²SCAN+rVV10": -3.91, "PBEsol": -2.85}, "from_the_free_atom": {"r²SCAN": -7.03, "r²SCAN+rVV10": -7.36, "PBEsol": -7.41, "HSE06": -6.71, "DD-PBE0": -6.69}}, "references'_moments_μB": {"the_free_atom": 5.0, "an_atom_of_its_crystal": {"r²SCAN": 3.7, "r²SCAN+rVV10": 3.7, "PBEsol": 0.9}}, "mean_charge_levels_over_the_valence_edge_eV": {"r²SCAN": {"+4/+3": 1.29, "+3/+2": 1.85}, "r²SCAN+rVV10": {"+4/+3": 1.29, "+3/+2": 1.84}, "PBEsol": {"+4/+3": 1.49, "+3/+2": 2.13}, "HSE06": {"+4/+3": 1.56, "+3/+2": 2.18}, "DD-PBE0": {"+4/+3": 1.81, "+3/+2": 2.44}}, "methods_agree_on": {"the_stablest_charge": false, "the_sign_from_its_crystal": true, "the_sign_from_the_free_atom": true}, "by_charge": {"+2": {"mean_from_its_crystal_eV": {"r²SCAN": -3.52, "r²SCAN+rVV10": -3.62, "PBEsol": -1.95}, "mean_from_the_free_atom_eV": {"r²SCAN": -6.74, "r²SCAN+rVV10": -7.08, "PBEsol": -6.5, "HSE06": -6.6, "DD-PBE0": -6.52}, "r²SCAN_lowest_sites": {"cell 1": {"from_its_crystal_eV": -3.49, "charge_correction_in_that_eV": 0.26, "film's_bonds_changed": {"broken": {"Nb–O": 1}}, "neighbours_Å": "O 2.10, O 2.12, O 2.13, O 2.16, O 2.61", "guest's_Bader_charge_e": 1.58, "cell's_moment_μB": 5.0, "guest's_Hirshfeld_moment_μB": 4.59, "highest_filled_level": {"over_the_film's_valence_edge_eV": 1.07, "share_on_the_guest": 0.58}, "atoms_within_3.6_Å_of_the_guest_xyz": "O 1.07 -0.71 -1.67; O 0.41 1.84 -0.97; O -1.47 -1.36 0.71; O -0.71 0.77 1.89; O 1.59 -1.12 1.74; O -0.93 -2.54 -1.74; Nb -2.36 -0.40 2.16; O 2.39 1.84 1.21; O -3.08 1.04 0.64; O 0.44 -3.27 0.44; O 3.02 -1.54 -0.05; Nb 3.19 -0.02 1.21; O 3.40 0.78 -0.62"}, "cell 2": {"from_its_crystal_eV": -3.55, "charge_correction_in_that_eV": 0.23, "film's_bonds_changed": {"broken": {"Nb–O": 7}, "made": {"Nb–O": 2}}, "neighbours_Å": "O 1.97, O 2.01, O 2.10, O 2.15, O 2.28", "guest's_Bader_charge_e": 1.58, "cell's_moment_μB": 5.0, "guest's_Hirshfeld_moment_μB": 4.43, "highest_filled_level": {"over_the_film's_valence_edge_eV": 1.25, "share_on_the_guest": 0.62}, "atoms_within_3.6_Å_of_the_guest_xyz": "O -1.97 0.13 0.04; O -0.03 0.69 -1.89; O 1.21 -0.73 1.56; O -0.23 -2.03 -0.68; O -0.35 2.24 0.26; O 2.12 -1.11 -1.20; O -0.32 1.12 2.75; Nb -0.30 2.61 -1.69; Nb 3.03 -0.44 0.73; O 2.84 1.38 0.52; Nb -1.13 -3.10 0.53; Nb 0.50 -0.35 3.39"}}}, "+3": {"mean_from_its_crystal_eV": {"r²SCAN": -3.81, "r²SCAN+rVV10": -3.91, "PBEsol": -2.72}, "mean_from_the_free_atom_eV": {"r²SCAN": -7.03, "r²SCAN+rVV10": -7.36, "PBEsol": -7.27, "HSE06": -6.71, "DD-PBE0": -6.69}, "r²SCAN_lowest_sites": {"cell 1": {"from_its_crystal_eV": -3.75, "charge_correction_in_that_eV": 0.38, "film's_bonds_changed": {"broken": {"Nb–O": 2}, "made": {"Nb–O": 1}}, "neighbours_Å": "O 1.81, O 1.90, O 1.91, O 1.92, O 2.07, O 2.46", "guest's_Bader_charge_e": 1.81, "cell's_moment_μB": 4.0, "guest's_Hirshfeld_moment_μB": 3.49, "highest_filled_level": {"over_the_film's_valence_edge_eV": 0.85, "share_on_the_guest": 0.55}, "atoms_within_3.6_Å_of_the_guest_xyz": "O -1.48 0.99 -0.32; O -0.72 -1.71 -0.39; O 1.46 -1.02 0.69; O 0.72 1.58 0.83; O 1.15 0.56 -1.63; O -0.96 -0.80 2.12; Nb 0.05 -2.31 1.47; Nb -1.02 2.74 0.60; Nb 2.39 0.92 1.72; Nb 2.89 -0.72 -1.17; Nb 0.34 1.65 -2.86; O -1.30 1.73 2.53; O -3.19 -0.86 -0.60; O -0.34 3.09 -1.39; O 1.76 -1.87 -2.27; O 3.39 0.58 0.17; Nb -2.36 -2.38 -1.27"}, "cell 2": {"from_its_crystal_eV": -3.87, "charge_correction_in_that_eV": 0.34, "film's_bonds_changed": {"broken": {"Nb–O": 7}, "made": {"Nb–O": 5}}, "neighbours_Å": "O 1.82, O 1.85, O 1.90, O 1.92, O 2.40", "guest's_Bader_charge_e": 1.83, "cell's_moment_μB": 4.0, "guest's_Hirshfeld_moment_μB": 3.57, "highest_filled_level": {"over_the_film's_valence_edge_eV": 0.14, "share_on_the_guest": 0.45}, "lowest_empty_level": {"over_the_film's_valence_edge_eV": 2.49, "share_on_the_guest": 0.45}, "atoms_within_3.6_Å_of_the_guest_xyz": "O 0.93 1.55 -0.25; O -0.53 -1.73 0.42; O 0.92 -0.86 -1.42; O -1.76 0.62 0.45; O 1.89 -0.96 1.11; Nb -2.51 -1.66 0.29; Nb 1.31 -2.73 -0.05; O 1.56 1.47 2.24; O -2.51 -1.34 -1.61; O -1.73 2.11 -1.80; Nb 3.09 0.44 1.53; Nb -2.85 2.05 -0.27; Nb 1.18 3.34 0.02; O 0.65 1.56 -3.14; Nb 1.20 -0.79 -3.29"}}}, "+4": {"mean_from_its_crystal_eV": {"r²SCAN": -3.54, "r²SCAN+rVV10": -3.64, "PBEsol": -2.85}, "mean_from_the_free_atom_eV": {"r²SCAN": -6.76, "r²SCAN+rVV10": -7.09, "PBEsol": -7.41, "HSE06": -6.21, "DD-PBE0": -6.23}, "r²SCAN_lowest_sites": {"cell 1": {"from_its_crystal_eV": -3.67, "charge_correction_in_that_eV": 0.67, "film's_bonds_changed": {"broken": {"Nb–O": 2}, "made": {"Nb–O": 1}}, "neighbours_Å": "O 1.78, O 1.85, O 1.90, O 1.90, O 1.91, O 2.00", "guest's_Bader_charge_e": 2.0, "cell's_moment_μB": 3.0, "guest's_Hirshfeld_moment_μB": 2.63, "lowest_empty_level": {"over_the_film's_valence_edge_eV": 2.02, "share_on_the_guest": 0.48}, "atoms_within_3.6_Å_of_the_guest_xyz": "O -1.41 0.98 -0.47; O 0.73 1.54 0.73; O -0.62 -1.70 -0.58; O 0.98 0.43 -1.57; O 1.52 -1.01 0.57; O -0.82 -0.64 1.71; Nb 0.13 -2.39 1.27; Nb -0.98 2.78 0.43; Nb 2.47 0.89 1.62; O -1.29 1.79 2.34; Nb 2.89 -0.74 -1.29; O -3.11 -0.86 -0.78; Nb 0.35 1.58 -2.94; O 3.40 0.60 0.03; O -0.29 3.10 -1.52; O 1.81 -1.88 -2.46; Nb -2.29 -2.37 -1.45"}, "cell 2": {"from_its_crystal_eV": -3.4, "charge_correction_in_that_eV": 0.71, "film's_bonds_changed": {"broken": {"Nb–O": 3}, "made": {"Nb–O": 5}}, "neighbours_Å": "O 1.79, O 1.80, O 1.84, O 1.87, O 1.89", "guest's_Bader_charge_e": 1.96, "cell's_moment_μB": 3.0, "guest's_Hirshfeld_moment_μB": 2.64, "highest_filled_level": {"over_the_film's_valence_edge_eV": 0.02, "share_on_the_guest": 0.4}, "lowest_empty_level": {"over_the_film's_valence_edge_eV": 1.55, "share_on_the_guest": 0.53}, "atoms_within_3.6_Å_of_the_guest_xyz": "O -0.12 -1.63 0.72; O -0.09 -0.10 -1.80; O 0.54 1.23 1.25; O -1.87 -0.13 -0.02; O 1.84 -0.37 -0.15; Nb -2.10 -0.10 -1.98; Nb 2.61 0.48 1.42; O -1.31 -0.42 2.69; Nb 1.85 -1.05 -2.16; Nb -1.98 -1.90 1.43; O 0.94 -2.62 -1.47; Nb -0.32 1.29 3.10; O -1.74 2.24 1.88; O 2.46 0.78 -2.39; O 1.53 0.27 3.22"}}}}, "charges_with_no_value": {"0": "In r²SCAN an electron lies in the film, away from the guest, in most or all of the cells.", "+1": "In r²SCAN an electron lies in the film, away from the guest, in most or all of the cells."}, "doubts": ["Some of these results are doubtful; see the notes after them."], "notes_on_the_results": {"doubts": ["At charge +3 in cell 2, the film ends 0.10 eV lower in r²SCAN once the guest is taken out again, and that gain isn't counted.", "At charge +4 in cell 2, the film ends 0.32 eV lower in r²SCAN once the guest is taken out again, and that gain isn't counted."]}, "run_times": ["the guest's starting places, by geometry alone, 2 runs: 10 to 12 s each on 4 vCPUs (AMD EPYC 9755).", "relaxations with a learned potential, and not DFT, 20 runs (106 atoms): 7 to 19 s each on one shared H100.", "relaxations at each charge, in r²SCAN at the searches' cutoff, in our DFT code, 2 runs (106 atoms): 246 to 257 s each on one H100.", "relaxations at each charge, in r²SCAN at the searches' cutoff, in our DFT code, 7 runs (106 atoms): 722 to 2,611 s each on 4 vCPUs (AMD EPYC 9755).", "single points in r²SCAN, then r²SCAN+rVV10, then PBEsol, with the search for lower states, in our DFT code, 8 runs (105 to 106 atoms): 90 to 314 s each on 8 vCPUs (AMD EPYC, AMD EPYC 9755, Intel Xeon).", "single points in HSE06, then DD-PBE0, with the search for lower states, in our DFT code, 2 runs (105 atoms): 14 to 19 s each on one H200.", "relaxations of the film with the guest taken out, in r²SCAN at the searches' cutoff, in our DFT code, 5 runs (105 atoms): 149 to 369 s each on 4 vCPUs (AMD EPYC 9755).", "single points in HSE06, then DD-PBE0, with the search for lower states, in our DFT code, 6 runs (106 atoms): 26 to 44 s each on one H100.", "single points in r²SCAN, with the search for lower states, in our DFT code, 4 runs (105 atoms): 155 to 250 s each on 8 vCPUs (AMD EPYC 9755).", "the free atom in r²SCAN, in our DFT code (1 atoms): 28 s on 8 vCPUs (AMD EPYC).", "the free atom in r²SCAN+rVV10, in our DFT code (1 atoms): 37 s on 8 vCPUs (AMD EPYC).", "the free atom in PBEsol, in our DFT code (1 atoms): 21 s on 8 vCPUs (AMD EPYC).", "the free atom in HSE06, in our DFT code (1 atoms): 31 s on 8 vCPUs (AMD EPYC).", "the free atom in DD-PBE0, in our DFT code (1 atoms): 41 s on 8 vCPUs (AMD EPYC 9755).", "the guest's own crystal, relaxed in r²SCAN, in our DFT code (2 atoms): 22 s on 8 vCPUs (AMD EPYC).", "the guest's own crystal, relaxed in r²SCAN+rVV10, in our DFT code (2 atoms): 30 s on 8 vCPUs (AMD EPYC).", "the guest's own crystal, relaxed in PBEsol, in our DFT code (2 atoms): 14 s on 8 vCPUs (AMD EPYC)."]}